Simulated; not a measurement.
{"formula": "Pd9In2Sb", "space_group": "P4/mmm", "property": "Mössbauer parameters", "of": {"nucleus": "121Sb"}, "method": {"name": "r²SCAN", "program": "dft", "known_error": "In our tests its isomer shifts missed 16 measured ones by 0.5 mm/s on average, and its quadrupole couplings missed 83 measured ones of various elements, three of them Sb's, by 10% in the median."}, "notes": ["The parameters are for atoms at rest. Velocities are for the γ ray of 37.13 keV. The coupling is eQVzz, for the ground level's tabulated quadrupole moment Q of −543 mb (Stone, IAEA, INDC(NDS)-0833, 2021).", "The isomer shift is against InSb, from the density at the nucleus by a straight line that is fitted to the measured shifts of 16 sites. In our tests that line put InSb itself at +0.47 mm/s, and not at zero. How well it ranks similar crystals hasn't been tested.", "Spin–orbit coupling is left out, which can move the gradients at and beside In and Sb. In our tests it moved some heavy elements' by next to nothing, and Bi's in Bi₂Se₃ by over half."], "structure": {"cell": {"a": 3.994, "c": 12.069}, "sites": [["Pd", "1a", 0, 0, 0], ["Pd", "2e", 0, 0.5, 0.5], ["Pd", "2g", 0, 0, 0.3312], ["Pd", "4i", 0, 0.5, 0.1653], ["In", "2h", 0.5, 0.5, 0.3357], ["Sb", "1c", 0.5, 0.5, 0]], "relaxed_in": "r²SCAN", "starting_structure": "a calculated one from the Alexandria database"}, "values": {"sites": {"Sb": {"isomer_shift_mm_per_s": 0.31, "quadrupole_coupling_mm_per_s": -0.28, "Vzz_1e21_V_per_m2": 0.64, "asymmetry": 0, "Vzz_axis": "along c"}}}, "ground_state": {"method": "r²SCAN", "program": "dft", "energy_above_hull_meV_per_atom": 15, "magnetic_order": "none"}, "notes_on_the_results": {"notes": ["By Löwdin's projections, Sb's valence shell holds 1.62 s and 3.04 p electrons, of which the p orbital along the axis of Vzz holds 1.00 electrons, and the two across it 1.02 each on average. These counts move charge from anions to cations, so they compare only between sites with like neighbours, and to about 0.03 electron. In our tests an imbalance of under 0.2 electron followed the gradient poorly. In a few test crystals an s electron was worth about −19 mm/s of shift, and a p electron +1."]}, "run_times": {"this_property": ["r²SCAN single point with electric field gradients (12 atoms, 968 k-points): 13 s on 16 vCPUs (AMD EPYC).", "r²SCAN single point with electric field gradients (12 atoms, 486 k-points): 31 s on 4 vCPUs (AMD EPYC).", "r²SCAN single point (12 atoms, 486 k-points): 42 s on 4 vCPUs (AMD EPYC).", "Together these used 8.3 vCPU-minutes."]}}